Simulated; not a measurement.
{"formula": "NaLaIn2Br6", "space_group": "R3", "property": "spin–orbit splittings at the band edges", "method": {"name": "r²SCAN with spin–orbit coupling", "program": "dft", "known_error": "In our tests on 11 semiconductors with no atom heavier than tellurium, r²SCAN's split-off energies were typically 5% under the measured ones (in Carrier and Wei, arXiv:cond-mat/0403409), while its gaps are usually too narrow, and its spin splittings have had only one test against measurement (Sakano et al., arXiv:1205.3005)."}, "notes": ["The bands, and so the gap, were made self-consistent with spin–orbit coupling, with no atom moved.", "Coordinates of k are in the reciprocal axes of the conventional cell.", "The remaining notes are on the crystal's structure and ground state.", "The gap of a halide in r²SCAN+rVV10 is typically 25 to 35% too narrow, by our tests."], "structure": {"cell": {"a": 7.999, "c": 19.084}, "sites": [["Na", "3a", 0, 0, 0], ["La", "3a", 0, 0, 0.4955], ["In", "3a", 0, 0, 0.2738], ["In", "3a", 0, 0, 0.7797], ["Br", "9b", 0.0771, 0.72, 0.0653], ["Br", "9b", 0.0821, 0.3513, 0.57]], "relaxed_in": "r²SCAN+rVV10", "starting_structure": "a calculated one from the Alexandria database"}, "values": {"r²SCAN_gap_without_the_coupling_eV": 3.42, "r²SCAN_gap_with_the_coupling_eV": 3.34, "valence_top_at": "near k = (0, 0, 1.13)", "conduction_bottom_at": "near k = (0.25, −0.08, 1.46)", "valence_spin_splitting_meV": 6, "conduction_spin_splitting_meV": 22}, "ground_state": {"method": "r²SCAN+rVV10", "program": "dft", "energy_above_hull_meV_per_atom": 68, "magnetic_order": "none"}, "notes_on_the_results": {"notes": ["Without the coupling, neither edge is a threefold level that lies clear of the other bands, so no split-off energy is given.", "Spins at the valence edge: the band's two branches lie 6.0 meV apart. The edge lies 0.123 Å⁻¹ from the zone-boundary point k = (0, 0, 1.5), where time reversal makes them meet, and 27 meV higher than the band there. That is more than the splitting, so the edge has been moved by something else, and no linear coefficient describes it. Close to that point the band's branches part by 2αk, with α of 0.17 eV Å along [0 0 1] and 0.06 across it, which doesn't count as the edge's.", "Spins at the conduction edge: the band's two branches lie 22 meV apart. The edge is a valley away from the k-points at which time reversal makes them meet, so it has no linear coefficient. Of such points the band comes nearest to the edge at the zone-boundary point k = (0, 0, 1.5), 8.4 meV higher, near which its branches part by 2αk, with α of 0.07 eV Å across [0 0 1] and under 0.05 along it."]}, "run_times": {"this_property": ["r²SCAN single point, 2 runs (10 atoms): 8 s (3×3×3 k-mesh) and 27 s (5×5×5 k-mesh) on 4 vCPUs (Intel Xeon).", "r²SCAN single point with band energies, 3 runs (10 atoms, 3×3×3 k-mesh): from 15 s (bands at 7 k-points) to 30 s (bands at 48 k-points) on 4 vCPUs (Intel Xeon), summing to 64 s.", "r²SCAN+SOC single point with band energies (10 atoms, 3×3×3 k-mesh, with a search for the band edges over many further k-points): 16 s on 16 vCPUs (AMD EPYC).", "Together these used 11 vCPU-minutes."]}}